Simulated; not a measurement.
{"formula": "YNi9In2", "space_group": "R-3m", "property": "relaxed structure and formation energy", "method": {"name": "r²SCAN", "program": "dft", "known_error": "On magnetic metals in our tests, it missed measured formation enthalpies by 0.08 eV per atom and volumes by 2% on average. Its competing phases and elements may have used any of our builds. Put on one zero, their energies agreed within 0.13 meV per atom in nine of ten, but about one magnetic run in fifty ended in another state."}, "notes": ["A learned potential took the relaxation's first steps, and DFT finished it. No distortion of lower symmetry was looked for, except any that an order of spins or orbitals brings, so the crystal may be unstable against one.", "The hull is built from a list of measured and predicted phases of these elements, in the same method. Most of those were relaxed by a learned potential and then loosely by DFT, which in a few left the potential's cell as it was.", "In our tests the cohesive energies of 22 transition metals missed by 0.4 eV per atom on average, and a compound carries its elements' errors in proportion.", "The states at the Fermi level are averaged over about 0.1 eV.", "A label such as Ni1 counts that element's sites, in the structure's order.", "The formation energy is relative to hcp Y (ferromagnetic in r²SCAN, unlike the real metal; the moments lower that metal by about 40 meV per Y atom), ferromagnetic fcc Ni and tetragonal In."], "caution": "Some of these results are doubtful; see the notes after them.", "structure": {"cell": {"a": 4.871, "c": 23.376}, "sites": [["Y", "3a", 0, 0, 0], ["Ni", "3b", 0, 0, 0.5], ["Ni", "6c", 0, 0, 0.3339], ["Ni", "18h", 0.1652, 0.8348, 0.2496], ["In", "6c", 0, 0, 0.1407]], "relaxed_in": "r²SCAN", "before_relaxation": {"source": "a calculated one from the Alexandria database", "space_group": "R-3m", "cell": {"a": 4.92, "c": 23.677}, "sites": [["Y", "3a", 0, 0, 0], ["Ni", "3b", 0, 0, 0.5], ["Ni", "6c", 0, 0, 0.3338], ["Ni", "18h", 0.1652, 0.8348, 0.2495], ["In", "6c", 0, 0, 0.1403]]}}, "values": {"formation_energy_eV_per_atom": -0.193, "energy_above_hull_meV_per_atom": 27, "cohesive_energy_eV_per_atom": 4.43, "band_gap_eV": 0.0, "states_at_fermi_level_per_eV_per_atom": 0.81, "unenhanced_sommerfeld_coefficient_mJ_per_K2_per_mol_of_atoms": 1.9, "density_g_per_cm3": 8.78, "volume_Å3_per_atom": 13.34, "magnetic_order": "ferromagnetic", "kind_of_order_is_decided_in_this_method": true, "net_moment_μB_per_formula_unit": 3.03, "dimensions_of_bonding": 3, "is_polar": false, "nearest_neighbours_Å": {"Ni–Ni": 2.4, "Ni–In": 2.78, "Y–Ni": 2.81}, "neighbours": {"Y": "18 Ni (6 at 2.81 and 12 at 3.12 Å) and 2 In at 3.29 Å", "Ni1": "6 Ni at 2.40 Å and 6 In at 2.88 Å [icosahedron]", "Ni2": "9 Ni (6 at 2.41 and 3 at 2.81 Å) and 3 Y at 2.81 Å", "Ni3": "7 Ni (1 at 2.40, 4 at 2.41 and 2 at 2.46 Å), 3 In (2 at 2.78 and 1 at 2.90 Å) and 2 Y at 3.12 Å [icosahedron]", "In": "12 Ni (6 at 2.78, 3 at 2.88 and 3 at 2.90 Å), 3 In at 3.06 Å and 1 Y at 3.29 Å"}, "lowest_mixture_of_other_formulas": [{"formula": "YNi5", "space_group": "P6/mmm", "share_of_atoms": 0.5, "formation_energy_eV_per_atom": -0.292, "structure_is_from": "the Materials Project"}, {"formula": "NiIn", "space_group": "P6/mmm", "share_of_atoms": 0.333, "formation_energy_eV_per_atom": -0.222, "structure_is_from": "the Materials Project"}, {"formula": "Ni", "share_of_atoms": 0.167}], "energy_above_that_mixture_meV_per_atom": 27}, "notes_on_the_results": {"notes": ["Another structure of this formula, one from the Materials Project in space group P4/mbm, lies 23 meV per atom below the crystal. That structure has a formation energy of −0.216 eV per atom and 13.4 Å³ per atom, and is listed with 24 atoms in its primitive cell. On its own mesh of k-points, that structure's gap is zero in r²SCAN. The Materials Project or the COD lists a sample in that space group.", "DFT often gives a metal weak moments that the real one lacks, so this one's may not be real."]}, "run_times": {"relaxation_and_ground_state": ["The learned potential PET-OMat, first guess at the structure, which DFT may not use (12 atoms): 9 s on 4 vCPUs (Intel Xeon).", "r²SCAN single point, 8 runs (12 atoms): from 11 s (64 k-points, spin-polarised) to 47 s (256 k-points, spin-polarised, light settings) on 4 vCPUs (Intel Xeon), summing to 3.8 min.", "r²SCAN single point, 4 runs (12 atoms, spin-polarised): from 19 s to 26 s (both of those: 256 k-points, light settings) on 16 vCPUs (Intel Xeon), summing to 90 s.", "r²SCAN relaxation, 2 runs (spin-polarised, 5 steps): 17 s (12 atoms, 256 k-points) and 48 s (24 atoms, 128 k-points) on 16 vCPUs (Intel Xeon).", "r²SCAN single point, 5 runs (24 atoms, spin-polarised): from 19 s (128 k-points, light settings) to 90 s (392 k-points) on 16 vCPUs, summing to 3.5 min.", "r²SCAN single point with band energies (12 atoms, 784 k-points, bands at 154 k-points, spin-polarised): 15 s on 16 vCPUs (AMD EPYC).", "Together these used 1.9 vCPU-hours."]}}